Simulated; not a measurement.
{"title": "the first reaction of H₂O₂ near the Si–Si back bond of (*Si)₃SiF, on Si(111), with one H on each top Si atom", "sort": "an etchant's first reaction at a bond", "process": "chemical etching, by neutral molecules or atoms in a vacuum, with no ions, light or solvent", "equation": "the surface + H₂O₂(g) → H₂O (near the surface, with no covalent bond to it) + O (on its neighbour Si45 and the site's own Si46), with the surface's Si45–Si46 (the named bond) parted", "notation": "A star marks an atom that is bound to the rest of the solid, a dot a dangling bond, and (g) one molecule or atom in the gas.", "surface": "Si(111), with one H on each top Si atom. On the reacting Si atom, F took the place of H.", "molecules": ["H₂O₂, hydrogen peroxide"], "method": {"slab": "The slab was cut from the bulk crystal, with 3 bilayers and an H-capped back. The lowest bilayer and its H are held. For this record DFT relaxed all but the 27 held atoms of the slab's 72 (Si₅₄H₁₇F), in a periodic cell of 11.53 by 11.53 Å at 120° (1.15 nm²) that is 27.5 Å high.", "dft": "Plane-wave PAW DFT, with a cutoff of 570 eV (around which the plane waves fade out), a 2×2 mesh of k-points shifted from Γ by 0.5 and 0.5 of a step, Gaussian smearing of 0.01 eV and a dipole correction. Each gas is one molecule in a box, at the same cutoff. Structures were converged on r²SCAN+rVV10's own forces, to 0.03 eV/Å unless a doubt says otherwise, by our optimiser, in which a learned potential only chooses the next point. Each energy is then a single point with a search for lower electronic states, magnetic ones included. The values in HSE06-D3(BJ), rev-vdW-DF2 and RPBE are such single points on r²SCAN+rVV10's structures, and not those methods' own minima or saddles. RPBE has no dispersion term, so can put a state that dispersion binds, as it does a large adsorbed molecule, far too high.", "search": "Paths were searched with the potential PET-MAD (PET-MAD-S 1.6, learned from r²SCAN without spin), with D3(BJ) added. From 7 choices of reacting atoms it relaxed 133 poses with the bonds half made, tried to climb from 18 of them to saddles, and drove the bonds from 10 other starts, and found 16 paths, repeats included. The choices were of these sorts: end on; side on. 5 of the lowest paths were then tried in DFT. The record gives one that runs downhill from the gas if there is one, and otherwise the lowest, preferring those without side reactions. Each saddle has a negative curvature in DFT, and was followed down on both sides. A lower path, or another reaction altogether, may exist. Any barrier between the gas and the path's start wasn't searched for in DFT. Beside those counts, a second search from 40 new starts, with another learned potential, offered DFT no further path. Paths that begin after some other reaction were refused.", "zero_point_terms": "They are harmonic, from the vibrations of 14 atoms at and around the reacting bonds, with all the others held.", "warnings": "The optimiser's points go through the program's interface for dynamics, which can warn of a trajectory's energy whenever the search jumps to an unrelated structure. A real change of electronic state at a given structure shows against its single point, and is then listed as a doubt."}, "known_errors": ["Where 17 saddles from the same search were set against experiments, mostly for small molecules on silicon and metals, r²SCAN+rVV10's energy from the gas was off by 0.38 eV on average (70% of their mean size), and too low in 16. Against seven measured activation energies of eliminations from silanes, halodisilanes and germanes in the gas, r²SCAN+rVV10 with zero-point terms was off by 0.18 eV on average (8%), and missed our mark on the changes between like reactions (0.28 eV off, or about 100% of their mean size). On those molecules ωB97M-V (7%) and CCSD(T) (5%) met our marks. The highest step of one atom's removal didn't predict the measured activation energies of eight whole etches of Si and SiO₂, and missed our mark. Three of those, all by halogens or their atoms, had a stage for which no path to a stable product was found, and the other five were off by 0.8 eV on average (about 80%).", "In a random 44 steps with a whole barrier, a harder search from another seed moved that by a mean 0.04 eV (3%), and lowered no highest saddle by over 0.05 eV, but in two it found only a barrier 0.3 or 0.5 eV (5 or 48%) higher. Of eight with a partial or stray path, it lowered one by 1.05 eV (75% of those barriers' mean). Of 11 with no barrier, it gave a saddle in one. ", "Energies are electronic ones, extrapolated to no smearing, with no zero-point, thermal or entropy terms and no spin–orbit coupling. They hold for this slab and coverage, and the slab's size wasn't varied for this case.", "Only this bond was searched, so the etchant may react more easily at another. "], "doubts": ["Some of these results are doubtful; see the notes after them."], "reacting_bonds": {"mechanism_searched": "A search for the cleavage of just this bond found no path from the whole etchant and surface. So this one asked only for one O–O bond's parting beside it, and the equation tells what followed.", "how_the_search_began": "side on", "bonds_to_break": ["O73–O74"], "pairs_that_the_search_drew_together": ["Si46–O73", "Si37–O74"], "bonds_free_to_break_or_stay": ["Si46–Si37"]}, "outcome": "One saddle was found on the path.", "values": [{"quantity": "barrier", "definition": "The energy of the saddle less that of the path's start.", "eV": {"r²SCAN+rVV10": 0.7, "HSE06-D3(BJ)": 1.01, "rev-vdW-DF2": 0.62, "RPBE": 0.85}, "agreement": "The slab's 3 methods with dispersion span 0.39 eV, or 56% of r²SCAN+rVV10's value.", "zero_point_term_to_add_eV": {"r²SCAN+rVV10": -0.05}}, {"quantity": "saddle's energy from the gas", "definition": "The energy of the saddle less that of the reactants apart. It's negative where the saddle lies below the gas's level.", "eV": {"r²SCAN+rVV10": 0.41, "HSE06-D3(BJ)": 0.77, "rev-vdW-DF2": 0.38, "RPBE": 0.95}, "agreement": "The slab's 3 methods with dispersion agree on the sign, and span 0.39 eV, or 95% of r²SCAN+rVV10's value. RPBE, without dispersion, has the same sign as r²SCAN+rVV10.", "zero_point_term_to_add_eV": {"r²SCAN+rVV10": 0.0}}, {"quantity": "reverse barrier", "definition": "The energy of the saddle less that of the path's end.", "eV": {"r²SCAN+rVV10": 5.33, "HSE06-D3(BJ)": 5.51, "rev-vdW-DF2": 4.94, "RPBE": 4.85}, "agreement": "The slab's 3 methods with dispersion span 0.57 eV, or 11% of r²SCAN+rVV10's value.", "zero_point_term_to_add_eV": {"r²SCAN+rVV10": -0.04}}, {"quantity": "largest rise", "definition": "Each method's own largest rise from one state to a later one, between the reactants and the products, among the states that it calculated. In r²SCAN+rVV10 it's from the path's start to the saddle.", "eV": {"r²SCAN+rVV10": 0.7, "HSE06-D3(BJ)": 1.01, "rev-vdW-DF2": 0.62, "RPBE": 0.95}, "agreement": "The slab's 3 methods with dispersion span 0.39 eV, or 56% of r²SCAN+rVV10's value.", "zero_point_term_to_add_eV": {"r²SCAN+rVV10": -0.05}}, {"quantity": "adsorption energy", "definition": "The energy of the path's start less that of the reactants apart. It's negative where the gas binds, before it reacts. Only places near the reacting sites were searched.", "eV": {"r²SCAN+rVV10": -0.29, "HSE06-D3(BJ)": -0.24, "rev-vdW-DF2": -0.25, "RPBE": 0.1}, "agreement": "The slab's 3 methods with dispersion agree on the sign, and span 0.05 eV, or 17% of r²SCAN+rVV10's value. RPBE, without dispersion, has the opposite sign to r²SCAN+rVV10.", "zero_point_term_to_add_eV": {"r²SCAN+rVV10": 0.05}}, {"quantity": "reaction energy", "definition": "The energy of the path's end less that of the reactants apart. It's negative where the step releases energy. The product is the minimum in which this path ends, and may not be the lowest.", "eV": {"r²SCAN+rVV10": -4.92, "HSE06-D3(BJ)": -4.74, "rev-vdW-DF2": -4.57, "RPBE": -3.9}, "agreement": "The slab's 3 methods with dispersion agree on the sign, and span 0.35 eV, or 7% of r²SCAN+rVV10's value. RPBE, without dispersion, has the same sign as r²SCAN+rVV10.", "zero_point_term_to_add_eV": {"r²SCAN+rVV10": 0.04}}], "rate_constants": {"about": "log₁₀ of rates in s⁻¹ over one saddle at one site, by harmonic transition-state theory. Each takes its method's energies, and r²SCAN+rVV10's quantum vibrations of the atoms that the zero-point terms cover, with those under 50 cm⁻¹ raised to that. The spread is that of the methods with dispersion. It isn't the whole error, since tunnelling, other paths, anharmonic motion and the other atoms' entropy are left out. None is given where a barrier is too low for the theory, or from a molecule that the method binds by under 3kT. They haven't been checked against measurements, and aren't rates of growth or etching.", "tables": [{"of": "From the gas over the saddle. It's for a free site and an ideal gas at 1 Torr, and holds while adsorbed molecules mostly desorb again. None is given where they would mostly fill the site.", "rates": [{"celsius": 25, "log10_per_second": {"r²SCAN+rVV10": -5.5, "HSE06-D3(BJ)": -11.6, "rev-vdW-DF2": -4.9, "RPBE": -14.6}, "spread_in_decades": 6.7}, {"celsius": 250, "log10_per_second": {"r²SCAN+rVV10": -2.4, "HSE06-D3(BJ)": -5.9, "rev-vdW-DF2": -2.1, "RPBE": -7.6}, "spread_in_decades": 3.8}, {"celsius": 600, "log10_per_second": {"r²SCAN+rVV10": -0.6, "HSE06-D3(BJ)": -2.6, "rev-vdW-DF2": -0.3, "RPBE": -3.7}, "spread_in_decades": 2.3}]}, {"of": "From the path's start over the saddle. The molecule can desorb instead, so this doesn't rank gases by how readily they react.", "rates": [{"celsius": 25, "log10_per_second": {"r²SCAN+rVV10": 0.7, "HSE06-D3(BJ)": -4.5, "rev-vdW-DF2": 2.0, "RPBE": null}, "spread_in_decades": 6.5}, {"celsius": 250, "log10_per_second": {"r²SCAN+rVV10": 5.4, "HSE06-D3(BJ)": 2.4, "rev-vdW-DF2": 6.1, "RPBE": null}, "spread_in_decades": 3.7}, {"celsius": 600, "log10_per_second": {"r²SCAN+rVV10": 7.9, "HSE06-D3(BJ)": null, "rev-vdW-DF2": null, "RPBE": null}}]}, {"of": "Backwards from the path's end over the saddle.", "rates": [{"celsius": 25, "log10_per_second": {"r²SCAN+rVV10": -77.3, "HSE06-D3(BJ)": -80.3, "rev-vdW-DF2": -70.7, "RPBE": -69.1}, "spread_in_decades": 9.6}, {"celsius": 250, "log10_per_second": {"r²SCAN+rVV10": -38.9, "HSE06-D3(BJ)": -40.6, "rev-vdW-DF2": -35.1, "RPBE": -34.2}, "spread_in_decades": 5.5}, {"celsius": 600, "log10_per_second": {"r²SCAN+rVV10": -18.5, "HSE06-D3(BJ)": -19.5, "rev-vdW-DF2": -16.2, "RPBE": -15.7}, "spread_in_decades": 3.3}]}]}, "states": {"about": "All of these are r²SCAN+rVV10's, unless a key names another method. An atom's number is its place in the cell, and a bonded neighbour is any atom within about 1.3 times the sum of the covalent radii, which at a saddle can be a mere contact. Energies count from the surface before the step, with any arriving gas far away. An imaginary wavenumber is from DFT's curvature along a direction that the optimiser's model gave, so its size is a lower limit. Stiff vibrations are the harmonic ones above 1300 cm⁻¹, of the atoms around the reacting bonds alone. Bader's charges are left out where their basins were doubtful, and on a slab with covalent bonds between like atoms, where their signs can mislead. Löwdin's are on another scale, and are too positive by the electrons that their orbitals miss, as their mean shows. A slab's gap and edges are those of the whole thin slab at its k-points, surface states and underside included, so they aren't the material's own. Those points omit Γ, so they can overstate even the slab's gap, and serve only to compare states. Where a molecule has no bound empty level, its LUMO is a state of its box. The dipole is the whole cell's, and is positive where its positive end is on top.", "in_order": [{"state": "the surface before the step", "is": "a minimum", "lengths_Å": {"Si46–Si37": 2.35}, "stiff_vibrations_per_cm": [2150, 2153], "bonded_neighbours_Å": {"Si37": "Si46 2.35, Si50 2.35, Si49 2.35, Si31 2.35", "Si46": "F72 1.62, Si37 2.35, Si45 2.35, Si43 2.35"}, "loewdin_charges_e": {"Si37": -0.02, "Si46": 0.7, "mean of all atoms": 0.04}, "gap_eV": {"r²SCAN+rVV10": 1.41, "HSE06-D3(BJ)": 1.84}, "band_edges_from_the_vacuum_eV": {"r²SCAN+rVV10": {"highest_filled": -5.24, "lowest_empty": -3.83}, "HSE06-D3(BJ)": {"highest_filled": -5.48, "lowest_empty": -3.65}}, "dipole_e_Å": -0.13}, {"state": "the arriving gas", "is": "a molecule of H₂O₂", "lengths_Å": {"O73–O74": 1.45}, "stiff_vibrations_per_cm": [1335, 1441, 3756, 3760], "bonded_neighbours_Å": {"O73": "H75 0.97, O74 1.45", "O74": "H76 0.97, O73 1.45"}, "loewdin_charges_e": {"O73": -0.36, "O74": -0.36, "mean of all atoms": 0.04}, "homo_lumo_gap_eV": {"r²SCAN+rVV10": 5.96, "HSE06-D3(BJ)": 7.36}}, {"state": "the path's start", "is": "a minimum", "energy_eV": -0.29, "lengths_Å": {"O73–O74": 1.45, "Si46–O73": 3.73, "Si37–O74": 5.86, "Si46–Si37": 2.34}, "stiff_vibrations_per_cm": [1354, 1433, 2148, 2153, 3681, 3735], "bonded_neighbours_Å": {"Si37": "Si46 2.34, Si31 2.34, Si50 2.35, Si49 2.35", "Si46": "F72 1.64, Si37 2.34, Si43 2.35, Si45 2.35", "O73": "H75 0.97, O74 1.45", "O74": "H76 0.97, O73 1.45"}, "loewdin_charges_e": {"Si37": -0.02, "Si46": 0.68, "O73": -0.36, "O74": -0.36, "mean of all atoms": 0.04}, "gap_eV": {"r²SCAN+rVV10": 1.41, "HSE06-D3(BJ)": 1.84}, "dipole_e_Å": -0.08}, {"state": "the saddle", "is": "a saddle", "energy_eV": 0.41, "lengths_Å": {"O73–O74": 1.62, "Si46–O73": 1.87, "Si37–O74": 5.01, "Si46–Si37": 2.37}, "imaginary_wavenumber_per_cm": 265, "stiff_vibrations_per_cm": [2148, 2166, 3494, 3675], "bonded_neighbours_Å": {"Si37": "Si49 2.34, Si31 2.35, Si50 2.35, Si46 2.37", "Si46": "F72 1.68, O73 1.87, Si43 2.35, Si37 2.37, Si45 2.54", "O73": "H75 0.98, O74 1.62, Si46 1.87", "O74": "H76 0.97, O73 1.62"}, "loewdin_charges_e": {"Si37": -0.02, "Si46": 0.82, "O73": -0.35, "O74": -0.41, "mean of all atoms": 0.04}, "gap_eV": {"r²SCAN+rVV10": 1.08, "HSE06-D3(BJ)": 1.66}, "dipole_e_Å": -0.13}, {"state": "the path's end", "is": "a minimum", "energy_eV": -4.92, "lengths_Å": {"O73–O74": 3.02, "Si46–O73": 1.62, "Si37–O74": 5.68, "Si46–Si37": 2.31}, "stiff_vibrations_per_cm": [1655, 2156, 2165, 3769, 3869], "bonded_neighbours_Å": {"Si37": "Si46 2.31, Si50 2.32, Si31 2.34, Si49 2.35", "Si46": "F72 1.61, O73 1.62, Si37 2.31, Si43 2.32", "O73": "Si46 1.62, Si45 1.66", "O74": "H76 0.96, H75 0.96"}, "loewdin_charges_e": {"Si37": -0.07, "Si46": 1.15, "O73": -0.79, "O74": -0.73, "mean of all atoms": 0.04}, "gap_eV": {"r²SCAN+rVV10": 1.52, "HSE06-D3(BJ)": 1.95}, "dipole_e_Å": -0.24, "other_bonds_since_the_reactants": "Si45–O73 and O74–H75 formed, and Si45–Si46 and O73–H75 parted"}]}, "structures": {"about": "Positions in Å of the reacting groups and the atoms that hold them, with the vacuum along +z. The minima and saddles are r²SCAN+rVV10's. The slab is periodic in its plane, so two bonded atoms may be printed a cell apart.", "the path's start": "Si31 5.77 5.55 11.39; Si37 5.78 5.56 13.73; Si43 1.91 5.55 13.79; Si45 3.84 2.21 13.80; Si46 3.86 4.45 14.49; Si49 7.69 4.44 14.52; Si50 5.77 7.77 14.52; F72 3.97 4.54 16.12; O73 1.66 3.13 17.20; O74 1.82 4.40 17.89; H75 2.04 2.52 17.84; H76 2.62 4.72 17.45", "the saddle": "Si31 5.77 5.54 11.42; Si37 5.76 5.51 13.77; Si43 1.89 5.53 13.78; Si45 3.86 2.28 13.77; Si46 3.81 4.61 14.78; Si49 7.69 4.42 14.53; Si50 5.78 7.74 14.53; F72 3.94 5.70 16.04; O73 3.58 3.40 16.19; O74 3.20 3.77 17.72; H75 2.94 2.67 16.07; H76 3.40 4.72 17.62", "the path's end": "Si31 5.77 5.56 11.39; Si37 5.82 5.60 13.72; Si43 1.87 5.58 13.74; Si45 3.85 2.00 13.89; Si46 3.85 4.90 14.73; Si49 7.67 4.42 14.53; Si50 5.79 7.79 14.51; F72 3.87 5.50 16.22; O73 3.89 3.29 14.94; O74 2.11 3.33 17.39; H75 2.85 3.06 16.82; H76 2.39 4.19 17.72"}, "notes_on_the_results": {"doubts": ["By the path's end, Si45–Si46 and O73–H75 parted too. The search didn't ask for that, and the energies include it."]}, "run_times": ["r²SCAN+rVV10 relaxation, with the learned potential PET-MAD choosing the steps, 10 runs (72 to 76 atoms): 26 to 192 s each on 16 vCPUs (AMD EPYC, Intel Xeon).", "r²SCAN+rVV10 single point, with a search for lower electronic states, 13 runs (72 to 76 atoms): 39 to 207 s each on 16 vCPUs (AMD EPYC, AMD EPYC 9755, Intel Xeon).", "search for the step's paths with the learned potential PET-MAD and D3(BJ), 2 runs (76 atoms): 955 to 4,221 s each on 16 vCPUs (Intel Xeon).", "starts for a second search with the learned potential PET-MAD and D3(BJ), 2 runs (76 atoms): 298 to 316 s each on 8 vCPUs (AMD EPYC).", "searches for saddles and their ends with a learned potential, and not DFT, 2 runs (76 atoms): 194 to 333 s each on one shared H100.", "search for the lowest product with the learned potential PET-MAD and D3(BJ) (76 atoms): 191 s on 16 vCPUs (AMD EPYC).", "r²SCAN+rVV10 relaxation of a molecule in the DFT code, with the learned potential PET-MAD choosing the steps (4 atoms): 28 s on 8 vCPUs (AMD EPYC).", "r²SCAN+rVV10 single point of a molecule in the DFT code, with a search for lower electronic states (4 atoms): 27 s on 8 vCPUs (AMD EPYC).", "rev-vdW-DF2 single point of a molecule in the DFT code, with a search for lower electronic states (4 atoms): 20 s on 8 vCPUs (AMD EPYC).", "RPBE single point of a molecule in the DFT code, with a search for lower electronic states (4 atoms): 10 s on 8 vCPUs (AMD EPYC).", "HSE06-D3(BJ) single point of a molecule in the DFT code, with a search for lower electronic states (4 atoms): 17 s on 8 vCPUs (AMD EPYC).", "ωB97M-V single point of a molecule in the DFT code, with a search for lower electronic states (4 atoms): 41 s on 8 vCPUs (AMD EPYC).", "rev-vdW-DF2 single point, with a search for lower electronic states, 3 runs (72 to 76 atoms): 32 to 60 s each on 16 vCPUs (AMD EPYC, Intel Xeon).", "RPBE single point, with a search for lower electronic states, 3 runs (72 to 76 atoms): 26 to 41 s each on 16 vCPUs (AMD EPYC).", "HSE06-D3(BJ) single point, with a search for lower electronic states, 2 runs (72 to 76 atoms): 18 to 19 s each on one H200.", "ωB97M-V single point, with a search for lower electronic states (72 atoms): 43 s on one H100.", "ωB97M-V single point, with a search for lower electronic states (76 atoms): 51 s on one H200.", "r²SCAN+rVV10 force constants by finite differences in the DFT code, 6 runs (72 to 76 atoms): 483 to 992 s each on 16 vCPUs (AMD EPYC).", "r²SCAN+rVV10 force constants by finite differences in the DFT code (4 atoms): 91 s on 8 vCPUs (AMD EPYC).", "r²SCAN+rVV10 search for saddles and their ends in the DFT code, with the learned potential PET-MAD choosing the steps (76 atoms): 1,267 s on 16 vCPUs (AMD EPYC).", "HSE06-D3(BJ) single point, with a search for lower electronic states (72 atoms): 16 s on one H100.", "rev-vdW-DF2 single points on 3 structures in the DFT code, with a search for lower electronic states (76 atoms): 235 s on 16 vCPUs (AMD EPYC).", "RPBE single points on 3 structures in the DFT code, with a search for lower electronic states (76 atoms): 164 s on 16 vCPUs (AMD EPYC).", "HSE06-D3(BJ) single points on 3 structures in the DFT code, with a search for lower electronic states (76 atoms): 46 s on one H200.", "search for open lines to the bond with the learned potential PET-MAD and D3(BJ) (76 atoms): 501 s on 16 vCPUs (AMD EPYC).", "search for an intact product with the learned potential PET-MAD and D3(BJ) (76 atoms): 380 s on 16 vCPUs (Intel Xeon)."]}